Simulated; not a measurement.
{"formula": "BaCaSn4", "space_group": "F-43m", "property": "Bader charges", "method": {"name": "r²SCAN, with Bader's analysis of the density", "program": "our DFT code", "known_error": "In our tests on over 100 crystals, our DFT code's and VASP's mean charges of an element differed by 0.01 e in the median, and by about 0.3 e at most, in perchlorates, where our DFT code's match a calculation with all the electrons."}, "notes": ["A Bader charge is not an oxidation state: in a salt it's usually smaller, and in an alloy it also counts how the atoms share the space.", "Our own script averages the atoms' charges, and gives any maximum of the density on a bond between two like atoms of a non-metal or metalloid to those atoms.", "Electrons between the atoms, as in an electride, count as an atom's unless the density has a maximum there.", "The values leave out spin–orbit coupling."], "structure": {"cell": {"a": 9.025}, "sites": [["Ba", "4a", 0, 0, 0], ["Ca", "4c", 0.25, 0.25, 0.25], ["Sn", "16e", 0.6279, 0.6279, 0.6279]], "relaxed_in": "r²SCAN", "starting_structure": "a calculated one from the Alexandria database"}, "values": {"mean_charges_e": {"Ba": 1.12, "Ca": 1.36, "Sn": -0.62}, "mean_basin_volumes_Å3": {"Ba": 29.2, "Ca": 18.1, "Sn": 34.1}}, "ground_state": {"method": "r²SCAN", "program": "our DFT code", "energy_above_hull_meV_per_atom": 175, "magnetic_order": "none"}, "run_times": {"this_property": ["Our DFT code, r²SCAN single point with Bader charges (6 atoms, 8×8×8 k-mesh): 12 s on 4 vCPUs (AMD EPYC)."]}}